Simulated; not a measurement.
{"formula": "CsCaBr3", "space_group": "Pm-3m", "property": "phonon spectrum", "method": {"name": "harmonic phonons by finite displacements in r²SCAN+rVV10", "program": "Our DFT code for the forces and phonopy 4.13 for the interpolation, with our own scripts for the force constants and sums", "known_error": "In our tests of r²SCAN, 11 of 136 crystals with a measured structure had an imaginary mode, and in 7 crystals whose lowest mode was at 20i to 73i cm⁻¹, VASP's lay within 9 cm⁻¹ of it."}, "notes": ["The force constants are from frozen waves at 10 distinct wavevectors, on a superlattice that is at least 22 Å across.", "The LO–TO splitting is from Born charges and ε∞ found by perturbation theory in our DFT code with r²SCAN.", "The optical frequencies at Γ are without the shift of the longitudinal modes.", "The zone's boundary is listed only where a wave doubles the cell.", "The dispersion's lines are in the reciprocal axes of the conventional cell, and run from Γ up to the wave that doubles the primitive cell. A point with * is interpolated, which is least sure for the lowest branches, and can make a real mode imaginary. At ζ = 0 the longitudinal modes have their shift for that direction.", "A negative frequency is an imaginary one.", "The remaining notes are on the crystal's structure and ground state.", "The gap of a halide in r²SCAN+rVV10 is typically 25 to 35% too narrow, by our tests."], "caution": "Some of these results are doubtful; see the notes after them.", "values": {"has_imaginary_modes": true, "most_imaginary_frequency_cm-1": -21, "most_imaginary_at": "R", "highest_frequency_cm-1": 258, "optical_frequencies_at_gamma_cm-1": [40, 40, 40, 44, 44, 44, 74, 74, 74, 219, 219, 219], "highest_longitudinal_frequency_at_gamma_cm-1": 258, "frequencies_at_zone_boundary_cm-1": {"R": [-21, -21, -21, 37, 37, 37, 72, 72, 72, 141, 141, 178, 220, 220, 220], "M": [-19, 33, 38, 38, 51, 51, 52, 52, 68, 75, 142, 173, 218, 218, 220], "X": [33, 33, 35, 35, 47, 49, 51, 51, 62, 72, 72, 165, 219, 219, 220]}, "dispersion_cm-1": {"(ζ, 0, 0)": {"ζ = 0": [0, 0, 0, 40, 40, 44, 44, 44, 52, 74, 74, 86, 219, 219, 258], "ζ = 1/8*": [11, 11, 24, 40, 40, 44, 45, 45, 59, 74, 74, 92, 219, 219, 254], "ζ = 1/4": [21, 21, 37, 39, 39, 45, 47, 47, 65, 73, 73, 117, 219, 219, 245], "ζ = 3/8*": [29, 29, 37, 37, 45, 46, 50, 50, 64, 72, 72, 149, 219, 219, 230], "ζ = 1/2": [33, 33, 35, 35, 47, 49, 51, 51, 62, 72, 72, 165, 219, 219, 220]}, "(ζ, ζ, 0)": {"ζ = 0": [0, 0, 0, 40, 40, 44, 44, 44, 52, 74, 74, 86, 219, 219, 258], "ζ = 1/8*": [16, 21, 29, 40, 41, 43, 45, 47, 58, 73, 85, 93, 217, 219, 254], "ζ = 1/4": [28, 29, 36, 38, 41, 46, 48, 52, 67, 72, 113, 120, 215, 219, 245], "ζ = 3/8*": [7, 33, 38, 39, 47, 50, 50, 52, 70, 73, 135, 154, 216, 219, 230], "ζ = 1/2": [-19, 33, 38, 38, 51, 51, 52, 52, 68, 75, 142, 173, 218, 218, 220]}, "(ζ, ζ, ζ)": {"ζ = 0": [0, 0, 0, 40, 40, 44, 44, 44, 52, 74, 74, 86, 219, 219, 258], "ζ = 1/8*": [23, 23, 33, 40, 41, 41, 49, 49, 58, 85, 85, 94, 217, 217, 254], "ζ = 1/4": [29, 29, 29, 36, 36, 39, 61, 61, 68, 113, 113, 123, 215, 215, 246], "ζ = 3/8*": [-7, 8, 8, 37, 37, 37, 69, 69, 71, 135, 135, 158, 217, 217, 232], "ζ = 1/2": [-21, -21, -21, 37, 37, 37, 72, 72, 72, 141, 141, 178, 220, 220, 220]}}, "density_of_states": {"bin_width_cm-1": 20, "percent_of_modes": [3, 27, 18, 14, 4, 3, 5, 4, 1, 0, 13, 5, 2], "percent_imaginary": 1.8}, "mean_frequency_cm-1": null, "zero_point_energy_meV_per_atom": null, "vibrational_entropy_J_per_K_mol_atoms": null, "isochoric_heat_capacity_J_per_K_mol_atoms": null}, "structure": {"cell": {"a": 5.656}, "sites": [["Cs", "1a", 0, 0, 0], ["Ca", "1b", 0.5, 0.5, 0.5], ["Br", "3c", 0, 0.5, 0.5]], "relaxed_in": "r²SCAN+rVV10", "starting_structure": "a calculated one from the Materials Project"}, "ground_state": {"method": "r²SCAN+rVV10", "program": "our DFT code", "energy_above_hull_meV_per_atom": 0, "magnetic_order": "none"}, "notes_on_the_results": {"notes": ["There are imaginary modes at 3 of the 10 wavevectors that were calculated. The lowest calculated mode is 21i cm⁻¹ at R. It has 100% of its kinetic energy on Br. Br moves furthest. So the crystal would probably distort at 0 K, unless zero-point motion prevents it. Heat can make such a structure stable, which harmonic phonons can't show.", "The sums over the modes don't count as values, since they need every mode to be real. With every imaginary mode, which is 1.8% of all, taken as a real one of the same size, the sums over the zone give a mean frequency of 93 cm⁻¹, a zero-point energy of 17.4 meV per atom, and at 298 K an entropy of 52.9 and a heat capacity of 24.3 J/(K·mol of atoms). The lowest gap in the spectrum runs from 178 to 215 cm⁻¹."]}, "run_times": {"this_property": ["Our DFT code, r²SCAN+rVV10 single point, 10 runs: from 9 s (5 atoms, 4×4×4 k-mesh) to 25 s (10 atoms, 32 k-points) on 4 vCPUs (AMD EPYC), summing to 2.8 min.", "Our DFT code, r²SCAN+rVV10 single point, 15 runs (20 atoms, 16 k-points): 9 to 14 s each on 16 vCPUs (AMD EPYC), summing to 2.9 min.", "Our DFT code, r²SCAN DFPT permittivity and Born charges with their ground state (5 atoms, 54 k-points, further k-points of its own for the field's response): 16 s on 4 vCPUs (AMD EPYC).", "phonopy, phonon spectrum and thermal properties from given force constants (5 atoms): 1 s on 4 vCPUs (Intel Xeon).", "phonopy, phonon density of states from given force constants (5 atoms): 2 s on 4 vCPUs (Intel Xeon).", "phonopy, phonon dispersion from given force constants (5 atoms): 1 s on 4 vCPUs (Intel Xeon).", "Together these used 60 vCPU-minutes."]}}